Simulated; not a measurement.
{"formula": "Rb2WBr6", "space_group": "C2/m", "property": "magnetic ground state among collinear orders", "method": {"name": "r²SCAN+U+rVV10 (U = 3 eV on W)", "program": "dft", "known_error": "On oxides and halides with a U in our tests, it told rightly whether a magnet has a net moment or is an antiferromagnet in 158 of 184, missed measured ordered moments by 0.3 μB on average, and gave an order to 10 of 11 that really have none. Its competing phases and elements may have used one too. Put on one zero, their energies agreed within 0.13 meV per atom in nine of ten, but about one magnetic run in fifty ended in another state."}, "notes": ["The moments are spins alone, and a site's is that within a sphere whose radius is about 0.4 of its atom's shortest bond. That holds only a third to three quarters of a 4d or 5d ion's spin.", "The values with spin–orbit coupling rest on a further run, with no atom moved and the spins started along c. All the others leave it out.", "The magnetic orders were compared without spin–orbit coupling, which is strong on W, and can change which is lowest.", "With a U, an order of the d orbitals can distort a crystal far more than it really does."], "caution": "Some of these results are doubtful; see the notes after them.", "structure": {"cell": {"a": 12.842, "b": 7.371, "c": 7.375, "beta": 124.73}, "sites": [["Rb", "4i", 0.2499, 0, 0.7493], ["W", "2a", 0, 0, 0], ["Br", "4i", 0.2426, 0, 0.2425], ["Br", "8j", 0.0002, 0.2444, 0.7558]], "relaxed_in": "r²SCAN+U+rVV10 (U = 3 eV on W)", "starting_structure": "a measured one from the Crystallography Open Database"}, "values": {"magnetic_order": "antiferromagnetic", "kind_of_order_is_decided_in_this_method": true, "net_moment_μB_per_formula_unit": 0.0, "site_moments_μB": {"W": [1.39, -1.39]}, "with_spin_orbit": {"sizes_of_spin_moments_μB": {"W": 1.36}}, "without_it_on_the_same_k_points": {"sizes_of_spin_moments_μB": {"W": 1.39}}, "list_of_orders": [{"order": "spins opposed in 2/3 of the W–W pairs at 7.40 Å and 1/3 at 7.41 Å", "energy_meV_per_magnetic_atom": -1.6}, {"order": "the ground state's order (spins opposed in 2/3 of the W–W pairs at 7.40 Å and 2/3 at 7.41 Å)", "energy_meV_per_magnetic_atom": -1.6}, {"order": "parallel spins", "energy_meV_per_magnetic_atom": 0}, {"order": "spins opposed in none of the W–W pairs at 7.40 Å and all at 7.41 Å", "energy_meV_per_magnetic_atom": 0.5}]}, "ground_state": {"method": "r²SCAN+U+rVV10", "program": "dft", "energy_above_hull_meV_per_atom": 0}, "notes_on_the_results": {"notes": ["By their coarse meshes of k-points, the list's energies can be several meV off.", "The crystal's structure is within 0.1 Å of space group Fm-3m.", "The crystal's relaxation began in space group Fm-3m with 9 atoms in the primitive cell, and didn't keep that symmetry.", "Spins are parallel out to 7.37 Å, and opposed in all of the W–W pairs at 7.40 Å and in all at 7.43 Å. The spins form alternating (100) layers, 5.3 Å apart. With its spins parallel, the net moment is 2.00 μB per formula unit, which counts the spin outside the spheres too.", "This is the lowest state found from five collinear starts. The list's distances and energies, per W, are from rougher runs with fewer k-points, on the structure relaxed from parallel spins. With the two compared states relaxed and with the full k-points, this state lies 1.9 meV per W below parallel spins. The list leaves out the state without moments, which lies at +1248.", "The electrons with a U may settle in several states, and this is the lowest that a search found in this cell. The orbitals with a U have less symmetry than the starting structure, and the atoms were free to follow. A run that starts from free atoms' orbitals, with high parallel spins, ends instead in a metal. That lies 38 meV per atom above the lowest state that a search of the orbitals finds, with both on a starting guess that a learned potential had relaxed and DFT hadn't.", "The gap in r²SCAN+U+rVV10 may be too narrow, but a U on Mo or W can also open a gap in a crystal that is really a metal."]}}